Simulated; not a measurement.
{"formula": "Rb3CeTb2S6", "space_group": "C2/m", "property": "effective masses", "method": {"name": "r²SCAN+rVV10 without spin–orbit coupling or phonons, as the bare bands' conductivity masses, averaged over each edge's carriers at 300 K", "program": "Our DFT code and BoltzTraP2 26.3.1", "known_error": "We have no test on magnets or on bands as narrow as its holes', whose masses depend strongly on the functional, and whose real carriers often hop as small polarons."}, "notes": ["A carrier's mass is the harmonic mean over directions.", "The distance to the next band is the least at one k-point, among the states within 0.1 eV of the edge.", "A density-of-states mass is that of one band with both spins which would hold as many carriers.", "Real 4f levels, which are left out, can lie within the gap, and then take the place of a band edge.", "The moments are held in their order, which a real crystal may have lost at 300 K. Another order, even of nearly the same energy, can halve or double a heavy mass.", "Values are capped at 50 mₑ. A heavier mass is only rough, and the interpolation's noise can make it far too light.", "Coordinates of k are in the reciprocal axes of the conventional cell.", "The remaining notes are on the crystal's structure and ground state.", "Tb is calculated as trivalent, with its 4f electrons held in the core, so their moment and levels are left out. Its PAW file is pslibrary's, regenerated with an added f projector that was set by agreement with VASP.", "r²SCAN leaves the 4f electron of trivalent Ce at the Fermi level, which can make an insulator a metal. A partly filled 4f shell has several states in r²SCAN, and a calculation can end in one that is up to 0.1 eV per atom above the lowest.", "Beside the open 4f shell of trivalent Ce, Eu or Yb, the gap in r²SCAN+rVV10 usually opens at the 4f levels, and was 4 to 8 times too narrow in our tests on five oxides.", "r²SCAN+rVV10 can choose the wrong magnetic order, or give one to a crystal that really has none."], "caution": "Some of these results are doubtful; see the notes after them.", "values": {"electron_mass_mₑ": 0.69, "electron_masses_by_direction_mₑ": {"along b": 0.66, "at 6° from a": 0.67, "at 6° from the normal to the ab plane": 0.73}, "electron_density_of_states_mass_mₑ": 1.0, "effective_density_of_conduction_states_at_300_K_per_cm3": 2.5e+19, "conduction_bottom_at": "zone-boundary point k = (0, 1, 0)", "distance_to_the_next_conduction_band_of_its_spin_eV": 0.18, "distance_to_the_conduction_bottom_of_the_other_spin_eV": 0.06, "hole_mass_mₑ": "over 50", "hole_masses_by_direction_mₑ": {"at 5° from [10−1]": "over 50", "along b": "over 50", "at 2° from [101]": "over 50"}, "hole_density_of_states_mass_mₑ": 20, "effective_density_of_valence_states_at_300_K_per_cm3": 2.3e+21, "valence_top_at": "Γ", "distance_to_the_next_valence_band_of_its_spin_eV": 1.98, "distance_to_the_valence_top_of_the_other_spin_eV": 1.95}, "structure": {"cell": {"a": 7.135, "b": 12.358, "c": 7.973, "beta": 107.36}, "sites": [["Rb", "2a", 0, 0, 0], ["Rb", "4g", 0, 0.3348, 0], ["Ce", "2d", 0, 0.5, 0.5], ["Tb", "4h", 0, 0.1668, 0.5], ["S", "4i", 0.223, 0, 0.6956], ["S", "8j", 0.2365, 0.3289, 0.6961]], "relaxed_in": "r²SCAN+rVV10", "starting_structure": "a calculated one from the Alexandria database"}, "ground_state": {"method": "r²SCAN+rVV10", "program": "our DFT code", "energy_above_hull_meV_per_atom": 3, "magnetic_order_without_the_4f_moments_of_Tb": "ferromagnetic", "kind_of_order_is_decided_in_this_method": false}, "notes_on_the_results": {"notes": ["The valence band comes within 0.02 eV of its top at the zone-boundary point k = (0, 1, 0) too.", "Holes, whose edge lies at Γ: 720 mₑ at 5° from [10−1], 890 along b and 1100 at 2° from [101], with a harmonic mean of 880. Their band comes within 0.02 eV of that edge at the zone-boundary point k = (0, 1, 0), where the gap counts as direct. Their density-of-states mass, that of one band with both spins which would hold as many carriers as all their valleys do, is 20.1 mₑ. At the edge's own wavevector, the next band of its spin lies 1.98 eV lower. Among the states within 0.1 eV of the edge, that vertical distance is no smaller. The other spin's edge lies about 1.95 eV lower.", "The gap of these bands, 0.74 eV, is well under HSE06's, 2.92, so their edges may be other states than the real ones, or have other shapes.", "The conduction band may be cerium's 4f, which r²SCAN misplaces.", "The remaining notes are on the crystal's structure and ground state.", "The magnetic order is undecided, since the lowest states are too close to rank with confidence. The spins lie 7.1 Å or more apart and hardly couple, so they would be paramagnetic at all but the lowest temperatures."]}, "run_times": {"this_property": ["Our DFT code, r²SCAN+rVV10 single point with band energies, 6 runs (12 atoms, 144 k-points, spin-polarised): from 33 s (bands at 35 k-points) to 1.7 min (bands at 253 k-points) on 16 vCPUs (Intel Xeon), summing to 7.9 min.", "BoltzTraP2, band interpolation and Boltzmann transport (12 atoms, 9 bands, 572 irreducible k-points): 33 s on 4 vCPUs (AMD EPYC).", "Together these used 2.1 vCPU-hours."]}}